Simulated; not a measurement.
{"formula": "RhCu2Zn3", "space_group": "Cmmm", "property": "optical response and colour of a metal", "method": {"name": "r²SCAN", "program": "dft", "known_error": "In our tests on 21 metals, its reflectance near 633 nm missed the measured one by 4 percentage points in the median, but by 19 to 28 in copper, TiN and AuAl₂, and in an earlier test by 38 in VN."}, "notes": ["The spectrum is that of independent particles, without local fields or spin–orbit coupling. The free electrons' damping isn't calculated, but taken as 0.1 eV. The transitions between bands are smeared by 0.1 eV, and their lifetimes, which would smooth peaks and dips, are left out.", "A reflectance is a flat surface's at normal incidence, and the colour is that of its mirror reflection in daylight. They and ε are means over polarisations. The film is free-standing and has that mean ε, and the sunlight is AM1.5G. The sphere is far smaller than the wavelength, and a value for a range is a mean over photon energy.", "r²SCAN puts the filled d bands of Cu too high, so any transitions from them begin too low, in a true metal by some tenths of an eV.", "The lowest plasmon is taken as the first energy at which ε₁ rises through zero with an ε₂ under 2, or under 5 if that zero is sharp. The strongest peak of energy loss can lie far higher. Over 8 eV ε₁ often grazes zero, so the plasmon can be many eV wide, and another zero could have counted. Its energy hasn't been tested against measurement."], "structure": {"cell": {"a": 3.933, "b": 11.832, "c": 6.607}, "sites": [["Rh", "4i", 0, 0.3397, 0], ["Cu", "2a", 0, 0, 0], ["Cu", "2d", 0, 0, 0.5], ["Cu", "4j", 0, 0.3357, 0.5], ["Zn", "4l", 0, 0.5, 0.2555], ["Zn", "8n", 0, 0.1685, 0.2521]], "relaxed_in": "r²SCAN", "starting_structure": "a calculated one from the Alexandria database"}, "values": {"unscreened_plasma_energy_of_free_electrons_eV": 5.82, "least_unscreened_plasma_energy_over_polarisations_eV": 5.38, "polarisation_of_plasmon_and_onset": "along c", "lowest_plasmon_eV": 12.67, "interband_onset_eV": null, "reflectance_percent": {"450 nm": 50, "550 nm": 61, "633 nm": 69, "650 nm": 70}, "permittivity_at_633_nm": {"ε1": -12, "ε2": 13}, "interband_ε2": {"0.5 eV": 98, "0.75 eV": 48, "1 eV": 32, "1.25 eV": 24, "1.5 eV": 22, "2 eV": 12, "3 eV": 8.4, "5 eV": 7.2}, "plasmonic_quality_−ε1/ε2_at_633_nm": 0.92, "colour_CIELAB": {"L*": 83, "a*": 1, "b*": 10, "C*": 10}, "sunlight_absorbed_by_an_opaque_piece_percent": 30, "daylight_through_a_10_nm_film_percent": 33, "width_of_hyperbolic_range_eV": 0.0, "absorption_of_a_small_sphere_in_water_um2_per_um3": {"400 to 700 nm": 23, "700 to 1350 nm": 3.8}, "mean_interband_ε2_from_800_to_2500_nm": 39}, "ground_state": {"method": "r²SCAN", "program": "dft", "energy_above_hull_meV_per_atom": 47, "magnetic_order": "none"}, "notes_on_the_results": {"notes": ["The free electrons' plasma energy is 5.82 eV (5.4 along a, 5.4 along b and 6.6 along c). The plasmon is given for light polarised along c, where the crystal conducts best. With the transitions between bands, the lowest plasmon lies at 12.67 eV, where that polarisation's ε₁ rises through zero and ε₂, with the free electrons' part, is 1.6.", "For light polarised along c, the ε₂ of the transitions between bands is already over 1 at 0.3 eV, the lowest energy that is looked at, so no onset is given. A clear window, in which it stays under 1 just above the plasmon, is looked for only where the plasmon lies under 5 eV.", "At 633 nm, depending on the polarisation, it reflects 68% along a, 66% along b and 73% along c, a contrast of 6 points by the unrounded values.", "The absorption of a small sphere of it in water has no strong, clear peak between 0.5 and 5 eV, but rises to 70 μm² per μm³ by 5 eV. The sphere's plasmon needs ε₁ near −3.5 and a small ε₂.", "From 3.15 eV to 4.35 eV, ε₁ is negative for one polarisation and positive for another. But to count as hyperbolic it has to be larger in size than ε₂ in both, and no such range is 0.05 eV wide. Within that stretch it comes nearest at 4.08 eV, where ε is 0.76 + 8.6i along a, 1.0 + 8.9i along b and −2.4 + 8.0i along c."]}, "run_times": {"this_property": ["r²SCAN single point with independent-particle optics (12 atoms, 384 k-points, 153 bands, k·p interpolation between the k-points): 3.2 min on 4 vCPUs (AMD EPYC)."]}}